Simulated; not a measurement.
{"formula": "Ni14GaAs", "space_group": "P4/mmm", "property": "electric field gradients and quadrupole couplings", "method": {"name": "r²SCAN", "program": "our DFT code", "known_error": "In our tests on 74 crystals, none a known magnet or with a U, 83 quadrupole couplings lay typically 10% from the measured ones, but small ones can be far off, and in four salts with nearly degenerate d orbitals Fe's Mössbauer splittings were mostly 1.6 to 3 times too large."}, "notes": ["The gradients are for atoms at rest. Vzz is the tensor's principal value of largest size. A coupling is the size of eQVzz/h, for the isotope's tabulated quadrupole moment Q (Stone, IAEA, INDC(NDS)-0833, 2021). A site's number counts its element's sites in the structure's order.", "The gradients are those of the magnetic state, whose order, uneven filling of the orbitals or slight distortion can give a site a gradient or an asymmetry that the structure's symmetry forbids. Where it makes a site's atoms differ, the largest is given. An NQR line leaves out the hyperfine field of that order, which would split it.", "The remaining notes are on the crystal's structure and ground state.", "r²SCAN can give a metal moments that are too large, or that the real one lacks, and can choose the wrong order."], "caution": "Some of these results are doubtful; see the notes after them.", "structure": {"cell": {"a": 4.978, "c": 7.002}, "sites": [["Ni", "1a", 0, 0, 0], ["Ni", "1c", 0.5, 0.5, 0], ["Ni", "2e", 0, 0.5, 0.5], ["Ni", "2f", 0, 0.5, 0], ["Ni", "8r", 0.2501, 0.2501, 0.2445], ["Ga", "1b", 0, 0, 0.5], ["As", "1d", 0.5, 0.5, 0.5]], "relaxed_in": "r²SCAN", "starting_structure": "a calculated one from the Alexandria database"}, "values": {"sites": {"Ni1": {"Vzz_1e21_V_per_m2": 1.02, "asymmetry": 0.0, "isotope": "61Ni", "quadrupole_coupling_size_MHz": 3.99, "highest_NQR_line_MHz": 1.99}, "Ni2": {"Vzz_1e21_V_per_m2": 2.3, "asymmetry": 0.0, "isotope": "61Ni", "quadrupole_coupling_size_MHz": 9.0, "highest_NQR_line_MHz": 4.5}, "Ni3": {"Vzz_1e21_V_per_m2": -3.2, "asymmetry": 0.79, "isotope": "61Ni", "quadrupole_coupling_size_MHz": 12.5, "highest_NQR_line_MHz": 6.9}, "Ni4": {"Vzz_1e21_V_per_m2": 1.24, "asymmetry": 0.03, "isotope": "61Ni", "quadrupole_coupling_size_MHz": 4.86, "highest_NQR_line_MHz": 2.43}, "Ni5": {"Vzz_1e21_V_per_m2": 1.36, "asymmetry": 0.42, "isotope": "61Ni", "quadrupole_coupling_size_MHz": 5.32, "highest_NQR_line_MHz": 2.74}, "Ga": {"Vzz_1e21_V_per_m2": -0.16, "asymmetry": 0.0, "isotope": "69Ga", "quadrupole_coupling_size_MHz": 0.675, "highest_NQR_line_MHz": 0.337}, "As": {"Vzz_1e21_V_per_m2": 0.95, "asymmetry": 0.0, "Vzz_axis": "along c", "isotope": "75As", "quadrupole_coupling_size_MHz": 7.13, "highest_NQR_line_MHz": 3.57}}}, "ground_state": {"method": "r²SCAN", "program": "our DFT code", "energy_above_hull_meV_per_atom": 45, "magnetic_order": "ferromagnetic", "kind_of_order_is_decided_in_this_method": false}, "notes_on_the_results": {"notes": ["At As, a coarser mesh of k-points changes the gradient by 10%.", "By Löwdin's projections, As's p orbital along the axis of Vzz holds 1.27 electrons, and the two across it 1.25 each on average. These counts move charge from anions to cations, so they compare only between sites with like neighbours, and to about 0.03 electron. In our tests an imbalance of under 0.2 electron followed the gradient poorly.", "The gradient at Ni1, Ni2, Ni3, Ni4 and Ni5 is less sure than the known error says. In our repeats of gradients over 0.3 × 10²¹ V/m² that passed our other checks, our DFT code's and VASP's sizes differed by over a quarter at 17 of 48 sites of Ni and 12 of 44 of Ir, against 4% of all others.", "At Ni1, Ni2, Ni3, Ni4, Ni5 and Ga, a coarser mesh of k-points may change the gradient by up to a quarter, or by 0.04 × 10²¹ V/m² where it is small.", "The remaining notes are on the crystal's structure and ground state.", "The magnetic order is undecided, since the lowest states are too close to rank with confidence."]}, "run_times": {"this_property": ["Our DFT code, r²SCAN single point with electric field gradients, 2 runs (16 atoms, spin-polarised): 33 s (490 k-points) and 57 s (1,134 k-points) on 16 vCPUs (AMD EPYC).", "Our DFT code, r²SCAN single point (16 atoms, 1,200 k-points, spin-polarised): 1.8 min on 16 vCPUs (AMD EPYC).", "Together these used 53 vCPU-minutes."]}}